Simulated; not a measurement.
{"formula": "RbAgCrO4", "space_group": "P31c", "property": "spin–orbit splittings at the band edges", "method": {"name": "r²SCAN with spin–orbit coupling", "program": "dft", "known_error": "In our tests on 11 semiconductors with no atom heavier than tellurium, r²SCAN's split-off energies were typically 5% under the measured ones (in Carrier and Wei, arXiv:cond-mat/0403409), while its gaps are usually too narrow, and its spin splittings have had only one test against measurement (Sakano et al., arXiv:1205.3005)."}, "notes": ["The bands, and so the gap, were made self-consistent with spin–orbit coupling, with no atom moved.", "Coordinates of k are in the reciprocal axes of the conventional cell.", "The remaining notes are on the crystal's structure and ground state.", "The gap in r²SCAN is typically 20 to 30% too narrow, by our tests."], "values": {"r²SCAN_gap_without_the_coupling_eV": 2.43, "r²SCAN_gap_with_the_coupling_eV": 2.32, "valence_top_at": "near k = (0.33, 0.33, 0.17)", "conduction_bottom_at": "near k = (0.33, 0.33, 0.17)", "valence_spin_splitting_meV": 1, "conduction_spin_splitting_meV": 1}, "structure": {"cell": {"a": 5.648, "c": 9.281}, "sites": [["Rb", "2a", 0, 0, 0], ["Ag", "2b", "1/3", "2/3", 0.2273], ["Cr", "2b", "1/3", "2/3", 0.7997], ["O", "2b", "1/3", "2/3", 0.9759], ["O", "6c", 0.0806, 0.3712, 0.7418]], "relaxed_in": "r²SCAN", "starting_structure": "a calculated one, made by putting other elements into a structure from the Materials Project or the Crystallography Open Database and relaxing it with the learned potential PET-OMat"}, "ground_state": {"method": "r²SCAN", "program": "dft", "energy_above_hull_meV_per_atom": 24, "magnetic_order": "none"}, "notes_on_the_results": {"notes": ["Without the coupling, neither edge is a threefold level that lies clear of the other bands, so no split-off energy is given.", "Spins at the valence edge: the band's two branches lie within 1 meV of each other. The edge is a valley away from the k-points at which time reversal makes them meet, so it has no linear coefficient. Of such points the band comes nearest to the edge at M, 63 meV lower, near which its branches part by 2αk, with α of 0.21 eV Å roughly along [0 1 0], 0.10 along [2 1 0], and next to nothing at right angles to both.", "Spins at the conduction edge: the band's two branches lie 1.5 meV apart. The edge is a valley away from the k-points at which time reversal makes them meet, so it has no linear coefficient."]}, "run_times": {"this_property": ["r²SCAN+SOC single point with band energies (14 atoms, 48 k-points, with a search for the band edges over many further k-points): 54 s on 16 vCPUs (Intel Xeon)."]}}